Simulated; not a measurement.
{"formula": "BiAsO4", "space_group": "I4_1/a", "property": "Seebeck coefficient against doping and temperature", "of": {"carriers": "electrons"}, "method": {"name": "Boltzmann equation at a constant relaxation time, on r²SCAN's bands with spin–orbit coupling", "program": "The DFT code and BoltzTraP2 26.3.1", "known_error": "In our only tests with gaps over 1 eV in r²SCAN, on three oxides and TiCoSb, whose gaps reach 2.2 eV, it fell short of all 14 measured coefficients, typically by a third."}, "notes": ["BoltzTraP2 interpolated the bands from 315 k-points that symmetry leaves distinct, and misses further points near the edges by about 1 meV.", "Each mass is that of one parabolic band with as many electrons and the same conductivity or Seebeck coefficient.", "The values without an axis are for grains of all orientations side by side.", "While one sign of carrier conducts, the coefficient depends on how the relaxation time changes with energy, and not on its length. The second set of values has scattering in proportion to the density of states, which in doped crystals missed measurements by more, nearly always falling short, and sometimes had the wrong sign.", "The highest power factor is sought among the dopings of 10¹⁷ to 10²¹ per cm³ that give the coefficient the carriers' own sign, and leave the Fermi level within 0.5 eV of the gap.", "Doping only moves the Fermi level in the static crystal's bands, which is crude at 10²¹ per cm³. Phonon drag and polarons are left out, and whether the crystal can be so doped or so heated isn't calculated.", "The remaining notes are on the crystal's structure and ground state.", "With spin–orbit coupling a gap in r²SCAN is usually too narrow, so it needn't be nearer the real one than the gap without."], "structure": {"origin_choice": 2, "cell": {"a": 5.096, "c": 11.702}, "sites": [["Bi", "4a", 0, 0.25, 0.125], ["As", "4b", 0, 0.25, 0.625], ["O", "16f", 0.14, 0.0044, 0.7023]], "relaxed_in": "r²SCAN", "starting_structure": "a calculated one from the Materials Project"}, "values": {"net_doping_per_cm3": [1e+18, 1e+19, 1e+20, 1e+21], "seebeck_coefficient_microvolt_per_K": {"300 K": [-570, -373, -187, -57], "600 K": [-664, -466, -272, -105], "900 K": [-717, -519, -322, -140]}, "seebeck_coefficient_with_scattering_by_density_of_states_microvolt_per_K": {"300 K": [-513, -317, -136, -15], "600 K": [-602, -404, -210, -45], "900 K": [-654, -455, -259, -79]}, "seebeck_coefficient_by_axis_microvolt_per_K": {"a": {"300 K": [-571, -374, -188, -60], "600 K": [-668, -470, -276, -111], "900 K": [-722, -524, -328, -146]}, "c": {"300 K": [-569, -372, -184, -48], "600 K": [-655, -457, -262, -87], "900 K": [-702, -503, -306, -120]}}, "conductivity_over_relaxation_time_1e18_per_ohm_m_s": {"300 K": [0.039, 0.39, 3.8, 30], "600 K": [0.034, 0.33, 3.3, 26], "900 K": [0.027, 0.27, 2.7, 22]}, "conductivity_over_relaxation_time_by_axis_1e18_per_ohm_m_s": {"a": {"300 K": [0.042, 0.42, 4.1, 33], "600 K": [0.036, 0.36, 3.5, 30], "900 K": [0.03, 0.3, 3.0, 25]}, "c": {"300 K": [0.034, 0.34, 3.3, 24], "600 K": [0.028, 0.28, 2.7, 20], "900 K": [0.022, 0.22, 2.1, 16]}}, "fermi_level_above_the_conduction_band_bottom_eV": {"300 K": [-0.11, -0.05, 0.02, 0.17], "600 K": [-0.27, -0.15, -0.03, 0.15], "900 K": [-0.47, -0.29, -0.11, 0.11]}, "conductivity_mass_in_electron_masses": {"300 K": [0.72, 0.72, 0.74, 0.94], "600 K": [0.84, 0.84, 0.86, 1.1], "900 K": [1.0, 1.0, 1.0, 1.3]}, "seebeck_mass_in_electron_masses": {"300 K": [1.8, 1.8, 1.8, 1.9], "600 K": [1.9, 1.9, 1.9, 1.9], "900 K": [1.9, 1.9, 1.9, 1.8]}, "highest_power_factor_over_relaxation_time_1e10_W_per_m_K2_s": {"300 K": 14, "600 K": 33, "900 K": 46}, "doping_at_that_power_factor_per_cm3": {"300 K": 2e+20, "600 K": 4e+20, "900 K": 6e+20}, "seebeck_coefficient_at_that_power_factor_microvolt_per_K": {"300 K": -138, "600 K": -157, "900 K": -174}, "gap_of_these_bands_eV": 3.05}, "ground_state": {"method": "r²SCAN", "program": "dft", "energy_above_hull_meV_per_atom": 0, "magnetic_order": "none"}, "notes_on_the_results": {"notes": ["The bands have a gap of 3.05 eV, against a gap of 3.55 eV without spin–orbit coupling.", "Within 0.3 eV of their bottom, the conduction bands have minima at a point near k = (0.55, 0.12, 0) (4 valleys). Here k is in the reciprocal axes of the conventional cell. Valleys with a barrier of under 15 meV between them count as one.", "The remaining notes are on the crystal's structure and ground state.", "Without spin–orbit coupling, a wide gap in r²SCAN of an oxide of Bi is typically within about 10% of the measured edge of absorption."]}, "run_times": {"this_property": ["r²SCAN+SOC single point with band energies, 3 runs (12 atoms, 75 k-points): from 13 s (bands at 44 k-points) to 23 s (bands at 182 k-points) on 16 vCPUs (AMD EPYC), summing to 57 s.", "BoltzTraP2, band interpolation and Boltzmann transport (12 atoms, 8 bands, 315 irreducible k-points): 4 s on 4 vCPUs (AMD EPYC).", "BoltzTraP2, band interpolation and search for valleys (12 atoms, 8 bands, 315 irreducible k-points): 2 s on 4 vCPUs (AMD EPYC).", "Together these used 16 vCPU-minutes."]}}